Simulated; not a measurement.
{"film": "amorphous InGaZnO₄ of low density (5.24 g/cm³)", "defect": "one H in an oxygen vacancy", "series": "Single H atoms in oxygen vacancies in amorphous InGaZnO₄ of low density (5.24 g/cm³), from site to site", "method": "Plane-wave PAW DFT in our DFT code, at the one k-point (¼, ¼, ¼) and at the film's own fixed lattice. r²SCAN found the structures, with the middle of a smooth cutoff at 330 eV in the searches and then at 540 eV. HSE06, DD-PBE0 and HISS are single points at those structures, at 510 eV. DD-PBE0 has 1/ε∞ = 0.307 of exact exchange, by the film's calculated ε∞, and HISS is a double range-separated hybrid. An even number of electrons was relaxed without spin, and then tested for a lower magnetic state in r²SCAN, but in the hybrids only at saddles with a narrow gap. \"HSE06, relaxed\" is no single point, but has each structure converged again in HSE06. At each charge DFT relaxed starting structures about the site, and for a full shell that stayed there a learned potential proposed more. The lowest form at the site was taken, which needn't be the lowest in the cell. Where hops were searched, it then settled, step by step, into any lower minimum that it reaches with its electrons kept, either over less than 0.2 eV or, if that minimum is no hop away, by a way no higher than its lowest hop. Values are for the settled form unless they say otherwise. Only forms with the H on metal were searched, and a hydroxyl beside trapped electrons may lie lower. Further electrons count as the defect's if a metal within 4.2 Å of the H has a good share of them, so their trap may be a new bond beside it. Some starts at −1 moved metals or an O by 1 to 3 Å to make room for one, and how fast such a form arises is unknown. The learned potential followed up only the first round of those starts, and only where that gave a new or lower form. A formation energy has the Fermi level at the conduction edge, counts O from ½O₂ and H from ½H₂ at rest, and has Kumagai and Oba's correction for a charge's images. A level (q/q′) is the Fermi level at which those charges tie. Levels are counted from the same method's conduction edge in the perfect cell, with its atoms at rest, so a negative one is in the gap and a positive one in the band. That edge is at Γ, from a 2×2×2 mesh. Electrons that spread over more than a quarter of the atoms are the band's, and give no value. Atoms' shares and charges, lengths and harmonic wavenumbers are r²SCAN's. A free energy adds the ideal gas and three modes for each atom that comes or goes, and no other change in the film's vibrations or edges. To see whether the glass itself had relaxed, each full shell's form was undone, with any missing O put back in the best of up to 25 holes. A form one hop away wasn't, and may include such a gain. It's the end of one of the lowest few hops, and others may end lower. In, Ga and Zn count as bonded to O within 2.65, 2.35 and 2.5 Å, and to H within 2.45, 2.2 and 2.25. A bond to O is broken or made if it passes that by 0.15 Å on both sides. Coordinates are in Å from the O, the vacant site, the H or the middle of two H.", "film's_making": "The film is modelled by 8 cubic, periodic and stoichiometric cells of 168 atoms, with no surface and no hydrogen of their own. A learned potential cooled each from a melt, at 10 K/ps from 1,900 to 700 K, in a swollen box that it then released, which left it less dense, with wider voids. r²SCAN relaxed the cells to zero pressure, though a cube keeps a shear stress of about 1 GPa, and aged them: it put a vacancy (neutral, and +2) or a proton at each O, or a hydride beside each metal atom, relaxed, undid that and relaxed again, and kept any form that was over 0.04 eV lower with no O–O or metal–metal bond. A wider search can still find lower ones. A sputtered or ALD film isn't made so, and its structure may differ.", "known_errors": "At 34 sites r²SCAN's search was repeated with twice the effort and another seed. Of their 60 forms, 49 kept their energy within 0.05 eV. Seven came out lower, by up to 0.4 eV (about 30% of r²SCAN's gap), and four higher, by up to 0.75. Forms in five compositions were relaxed again in cells eight times as large, in r²SCAN at the lower cutoff and with no new search. Some bare vacancies then gave their electrons to the band, and fell by 0.4 to 1.5 eV (30% of r²SCAN's gap or more), so the small cell can hold forms that a film wouldn't. They were all three neutral ones whose filled level lay within 0.3 eV of the conduction edge, three of 13 from there to 0.7, and seven of nine at +1 within 0.6, but none of 13 deeper forms. With electrons kept at the defect, 39 levels moved by 0.05 eV (root mean square; 4% of that gap), and 81 formation energies by 0.06, but 20 others, in which more than five atoms move over 0.5 Å, by 0.18 (15%). At the same structures, 16 r²SCAN levels differed in VASP by 0.04 eV, and 40 formation energies by 0.07 (root mean squares; 3 and 5% of the gap). From each method's conduction edge, 29 levels lay on average 0.57 eV higher in r²SCAN than in the RPA with G₀W₀'s edge, and 0.40 higher in HSE06 (19 and 14% of G₀W₀'s gap). DD-PBE0's and HISS's differed from the RPA's by 2 and 5% of it (root mean squares), though their gaps are 17% wider. Those tests were made before starts that rearrange the film were added at −1. With about twice the starts, that form's energy then stayed within 0.05 eV at 11 of 16 sites, fell at two, by up to 0.7 eV (about half of r²SCAN's gap), and rose at three, by up to 0.5. In cells eight times as large, 20 forms with two electrons trapped beside one H were relaxed again too. Five of the nine whose filled level lay over r²SCAN's conduction edge or within 0.3 eV of it gave them to the band, but none of 11 deeper ones. With their electrons kept, their levels moved by 0.05 eV (root mean square; 3% of r²SCAN's gap). ", "lab_check": "We found no measured thermodynamic level or formation energy of this defect in an amorphous film, so those and their trends with composition are unchecked. In crystalline ZnO, r²SCAN makes H on an O site a shallow donor, as is observed. Five of hydrogen's harmonic wavenumbers in crystalline ZnO and In₂O₃ were 5.3% from measured ones in r²SCAN (root mean square, with the stretches' anharmonicity taken out), which just misses our bar of 5%. This defect's two were 8% low and 5% high. HSE06's gap of amorphous InGaZnO₄ is 21% under measured ones, and DD-PBE0's and HISS's are 8 to 9% over.", "cell": {"atoms": "In24 Ga24 Zn24 O96", "side_Å": 13.49, "film's_density_g/cm³": 5.24}, "site": "cell 6, site 94 (In2Ga), an O that was chosen at random, apart from its cell's others", "that_O_in_the_perfect_film": {"its_metals_(and_how_many_O_each_has)": "Ga at 1.87 Å (5 O), In at 2.11 Å (5 O), In at 2.15 Å (5 O)", "Bader_charge_e": -1.3, "electron's_potential_energy_over_the_mean_at_O_eV": -0.09, "atoms_within_3.5_Å_xyz": "O 0.00 0.00 0.00; Ga 0.05 1.72 0.72; In -1.99 -0.43 0.54; In 1.49 -1.55 0.06; O -1.93 1.74 0.76; O 2.07 1.90 -0.15; O 1.81 -0.95 2.05; Ga 2.08 1.13 -1.82; O 2.38 -0.68 -1.72; O 0.14 1.70 2.60; O 0.45 1.23 -2.83; O -2.94 0.33 -1.21; O -1.76 -0.66 2.67; O 0.69 -3.16 -0.97; O -0.89 -1.39 -2.95; O -2.18 -2.47 0.87; In 0.19 -0.37 3.41; In -1.69 0.47 -2.97"}, "cell's_gap_eV": {"r²SCAN": 1.4, "HSE06": 2.55, "DD-PBE0": 3.81, "HISS": 3.44, "HSE06, relaxed": 2.63}, "calculated_static_permittivity_in_the_correction": 10.0, "charges": [{"charge": "+1", "starting_structures": "28", "hydrogen_is": "H on metal", "hydrogen": [{"nearest_O_Å": 2.679, "its_metals": "In at 1.87 Å (4 O), In at 1.90 Å (4 O)", "Bader_charge_e": -0.46}], "from_the_chosen_site_Å": 0.94, "film's_change": {"furthest_move": "O by 1.14 Å", "move_over_0.5_Å": "2 O", "bonds_broken": "1 Zn–O", "bonds_made": "1 Ga–O"}, "atoms_within_3.5_Å_xyz": "H 0.00 0.00 0.00; In -1.58 0.26 0.97; In 1.64 -0.83 0.49; O 1.59 0.67 2.05; O -0.62 -0.69 -2.54; O 1.05 -2.53 -0.51; O -1.10 2.28 1.21; O 2.58 0.05 -1.24; O -1.85 -1.77 1.34; O -2.65 1.14 -0.69; Ga 0.73 2.45 1.52; In -1.42 1.17 -2.54; O 0.71 1.93 -2.38; In 1.36 -0.37 -2.88; Ga 2.34 1.86 -1.38; O 2.22 2.64 0.26; O -1.50 0.07 3.12; In -0.33 -2.72 -2.13", "H's_wavenumbers_cm⁻¹": [1567, 893, 641], "formation_energy_eV": {"r²SCAN": 3.43, "HSE06": 3.49, "DD-PBE0": 4.07, "HISS": 4.08, "HSE06, relaxed": 3.52}, "of_which_the_images'_correction_in_r²SCAN_eV": 0.1, "a_lower_form_one_hop_away": {"hop": "H moves among the metals", "barrier_in_r²SCAN_eV": 0.72, "formation_energy_eV": {"r²SCAN": 3.04, "HSE06": 3.13, "DD-PBE0": 3.69, "HISS": 3.68, "HSE06, relaxed": 3.16}}, "to_add_for_a_free_energy_eV": {"for its H, against 0.05 bar of H₂": {"100 °C": 0.31}, "note": "Those two gases can't be in equilibrium together. In H₂, water sets a far lower potential for O, which wasn't calculated."}}, {"charge": "0", "starting_structures": "10, of which 4 gave electrons to the conduction band", "hydrogen_is": "H on metal", "hydrogen": [{"nearest_O_Å": 2.69, "its_metals": "Ga at 1.55 Å (3 O)", "Bader_charge_e": -0.4}], "trapped_electrons": {"of_the_highest_filled_level": "In with 4 O has 30% (and gains 0.43 e), Zn with 4 O has 6% (and gains 0.05 e)", "closest_of_those_metals": "In–Zn at 2.84 Å, against 3.25 in the perfect film"}, "from_the_chosen_site_Å": 0.63, "film's_change": {"furthest_move": "In by 0.80 Å", "move_over_0.5_Å": "1 In, 1 Zn and 2 O", "bonds_broken": "3 Zn–O"}, "trapped_electrons'_Kohn–Sham_level_eV": {"r²SCAN": -0.05, "HSE06": -0.47, "DD-PBE0": -1.49, "HISS": -0.87, "HSE06, relaxed": -0.64}, "formation_energy_eV": {"r²SCAN": 4.3, "HSE06": 4.22, "DD-PBE0": 4.31, "HISS": 4.48, "HSE06, relaxed": 4.22}}, {"charge": "−1", "starting_structures": "72, of which 29 gave electrons to the conduction band, 5 went to another place or bonding and 1 trapped their charge elsewhere in the film", "hydrogen_is": "H on metal", "hydrogen": [{"nearest_O_Å": 2.363, "its_metals": "Ga at 1.53 Å (3 O)", "Bader_charge_e": -0.4}], "trapped_electrons": {"of_the_highest_filled_level": "In with 4 O has 20% (and gains 0.59 e), In with 4 O has 16% (and gains 0.50 e)", "closest_of_those_metals": "In–In at 2.74 Å, against 3.21 in the perfect film"}, "from_the_chosen_site_Å": 0.76, "film's_change": {"furthest_move": "O by 2.11 Å", "move_over_0.5_Å": "5 O and 1 In", "bonds_broken": "4 In–O and 2 Zn–O", "bonds_made": "5 In–O and 1 Zn–O"}, "atoms_within_3.5_Å_xyz": "H 0.00 0.00 0.00; Ga -0.55 1.21 0.76; O -0.74 -1.98 -1.06; In 1.30 -2.16 -0.21; O 2.10 1.33 -0.46; In -2.27 -1.17 0.13; O -2.42 1.02 0.57; O 1.35 -1.49 1.80; Ga 1.65 0.54 -2.07; O -0.42 1.11 2.61; O -0.03 1.14 -2.64; O -0.15 2.99 0.48; O 1.80 -1.29 -2.08; O -2.02 -1.42 2.19; In -0.23 -1.01 3.21; Ga 1.47 3.10 -0.44", "H's_wavenumbers_cm⁻¹": [2049, 740, 594], "trapped_electrons'_Kohn–Sham_level_eV": {"r²SCAN": -0.77, "HSE06": -1.43, "DD-PBE0": -2.53, "HISS": -1.99, "HSE06, relaxed": -1.51}, "formation_energy_eV": {"r²SCAN": 4.37, "HSE06": 4.06, "DD-PBE0": 3.68, "HISS": 4.15, "HSE06, relaxed": 4.01}, "of_which_the_images'_correction_in_r²SCAN_eV": 0.12, "to_add_for_a_free_energy_eV": {"note": "Those two gases can't be in equilibrium together. In H₂, water sets a far lower potential for O, which wasn't calculated."}}], "level_(+1/−1)_from_the_conduction_edge_eV": {"r²SCAN": 0.47, "HSE06": 0.29, "DD-PBE0": -0.2, "HISS": 0.03, "HSE06, relaxed": 0.25}, "that_level_with_the_lower_forms_one_hop_away_eV": {"r²SCAN": 0.67, "HSE06": 0.47, "DD-PBE0": -0.01, "HISS": 0.24, "HSE06, relaxed": 0.43}, "stable_charge_at_the_conduction_edge,_before_any_hop": {"r²SCAN": "+1", "HSE06": "+1", "DD-PBE0": "−1", "HISS": "+1", "HSE06, relaxed": "+1"}, "those_methods_agree_on_it": false, "formation_energy_of_this_site's_vacancy_with_no_H,_before_any_settling_elsewhere,_by_charge_eV": {"+2": {"r²SCAN": 3.65, "HSE06": 3.96, "DD-PBE0": 5.1, "HISS": 5.02, "HSE06, relaxed": 4.03}, "0": {"r²SCAN": 3.49, "HSE06": 3.29, "DD-PBE0": 3.42, "HISS": 3.76, "HSE06, relaxed": 3.29}}, "energy_of_filling_it_from_H₂,_for_each_H,_with_electrons_at_the_conduction_edge_eV": {"from charge 0 to +1": {"r²SCAN": -0.06, "HSE06": 0.2, "DD-PBE0": 0.65, "HISS": 0.32, "HSE06, relaxed": 0.23}, "from charge +2 to +1": {"r²SCAN": -0.22, "HSE06": -0.47, "DD-PBE0": -1.03, "HISS": -0.94, "HSE06, relaxed": -0.51}}, "notes": ["At charge 0, in r²SCAN and HSE06, the highest filled level lies over the conduction edge or within 0.6 eV of it, so in a larger cell the band may take its electrons.", "At charge −1, a start in which the vacancy or its H went to another place or bonding lay 0.5 eV lower in the search."], "note_on_the_runs": "A run of rough relaxations has up to four, with the time of all and the steps of the longest.", "run_times": ["rough r²SCAN relaxations of a search, in our DFT code, 14 runs (168 atoms): 49 to 459 s each on 8 vCPUs (AMD EPYC).", "relaxations with a learned potential, and not DFT, 2 runs (168 atoms): 6 s each on one shared H100.", "rough r²SCAN relaxations of a search, in our DFT code, 33 runs (168 atoms): 183 to 2,362 s each on 4 vCPUs (AMD EPYC, Intel Xeon).", "r²SCAN relaxation and single point, in our DFT code, 5 runs (168 atoms): 187 to 487 s each on 8 vCPUs (AMD EPYC, Intel Xeon).", "single points in HSE06, DD-PBE0, HISS, with the search for lower states, in our DFT code, 2 runs (168 atoms): 39 to 53 s each on one H200.", "HSE06 relaxation and single point, in our DFT code, 2 runs (168 atoms): 22 to 30 s each on one H200.", "r²SCAN force constants by finite differences, in our DFT code, 3 runs (168 atoms): 271 to 436 s each on 8 vCPUs (AMD EPYC, Intel Xeon).", "single points in HSE06, DD-PBE0, HISS, with the search for lower states, in our DFT code, 2 runs (168 atoms): 43 to 146 s each on one H100.", "HSE06 relaxation and single point, in our DFT code, 2 runs (168 atoms): 27 to 62 s each on one H100.", "the molecule O₂ in each method, in our DFT code (2 atoms): 46 s on one H200.", "the molecule H₂ in each method, in our DFT code (2 atoms): 47 s on one H200.", "single points in r²SCAN, HSE06, DD-PBE0, HISS, with the search for lower states, in our DFT code (168 atoms): 127 s on one H200.", "single points in HSE06, with the search for lower states, in our DFT code (168 atoms): 37 s on one H200."]}